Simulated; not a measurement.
{"formula": "C10H10Cl2N2O8", "space_group": "P2_1/c", "property": "effective masses", "method": {"name": "r²SCAN+rVV10 without spin–orbit coupling or phonons, as the bare bands' conductivity masses, averaged over each edge's carriers at 300 K", "program": "The DFT code and BoltzTraP2 26.3.1"}, "notes": ["A carrier's mass is the harmonic mean over directions.", "The distance to the next band is the least at one k-point, among the states within 0.1 eV of the edge.", "Values are capped at 50 mₑ. A heavier mass is only rough, and the interpolation's noise can make it far too light.", "Coordinates of k are in the reciprocal axes of the conventional cell.", "The remaining notes are on the crystal's structure and ground state.", "In a crystal of molecules, the gap in r²SCAN+rVV10 was typically 35 to 45% narrower than by G₀W₀ in our tests."], "values": {"electron_mass_mₑ": 4.6, "electron_masses_by_direction_mₑ": {"at 10° from a": 2.2, "along b": 8.5, "at 10° from the normal to the ab plane": 11}, "electron_density_of_states_mass_mₑ": 4.2, "effective_density_of_conduction_states_at_300_K_per_cm3": 2.2e+20, "conduction_bottom_at": "zone-boundary point k = (0.5, 0, 0)", "distance_to_the_next_conduction_band_eV": 0.0, "hole_mass_mₑ": 8.5, "hole_masses_by_direction_mₑ": {"along a": 3.0, "along b": "over 50", "normal to the ab plane": "over 50"}, "hole_density_of_states_mass_mₑ": 13, "effective_density_of_valence_states_at_300_K_per_cm3": 1.2e+21, "valence_top_at": "zone-boundary point k = (0.5, 0, 0)", "distance_to_the_next_valence_band_eV": 0.0}, "structure": {"cell": {"a": 4.845, "b": 11.34, "c": 12.154, "beta": 107.64}, "sites": [["C", "4e", 0.0203, 0.0636, 0.4916], ["C", "4e", 0.0382, 0.7332, 0.4638], ["C", "4e", 0.0769, 0.6491, 0.9454], ["C", "4e", 0.159, 0.1019, 0.4125], ["C", "4e", 0.1884, 0.2208, 0.3959], ["H", "4e", 0.1044, 0.6623, 0.4178], ["H", "4e", 0.1115, 0.1131, 0.9424], ["H", "4e", 0.1793, 0.6261, 0.8807], ["H", "4e", 0.2418, 0.0416, 0.3615], ["H", "4e", 0.2882, 0.2556, 0.3342], ["O", "4e", 0.1832, 0.009, 0.8211], ["O", "4e", 0.3154, 0.5134, 0.5779], ["O", "4e", 0.4828, 0.5711, 0.774], ["O", "4e", 0.4974, 0.6305, 0.2773], ["N", "4e", 0.0892, 0.2011, 0.9571], ["Cl", "4e", 0.4724, 0.5097, 0.3114]], "relaxed_in": "r²SCAN+rVV10", "starting_structure": "a measured one from the Crystallography Open Database"}, "ground_state": {"method": "r²SCAN+rVV10", "program": "dft", "energy_above_hull_meV_per_atom": 692, "magnetic_order": "none"}, "notes_on_the_results": {"notes": ["Holes, whose edge lies at the zone-boundary point k = (0.5, 0, 0): 3.05 mₑ along a, 75 along b and 100 normal to the ab plane, with a harmonic mean of 8.55. Their density-of-states mass, with all bands and valleys, is 13.2 mₑ. Two bands meet at the edge, to within 5 meV.", "The remaining notes are on the crystal's structure and ground state.", "Its volume ends 7% smaller than in the measured structure from which it began. The calculation leaves out thermal and zero-point expansion."], "on_the_method": {"known_error": "We have no test on crystals of molecules or on bands as narrow as its electrons' and holes', whose masses depend strongly on the functional, and whose real carriers often hop as small polarons."}}, "run_times": {"this_property": ["r²SCAN+rVV10 single point with band energies, 6 runs (64 atoms, 20 k-points): from 14 s (bands at 1 k-point) to 87 s (bands at 320 k-points) on 16 vCPUs, summing to 4.2 min.", "BoltzTraP2, band interpolation and Boltzmann transport (64 atoms, 14 bands, 225 irreducible k-points): 6 s on 4 vCPUs (AMD EPYC).", "Together these used 68 vCPU-minutes."]}}